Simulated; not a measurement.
{"formula": "SrPb2MnCl8", "space_group": "P2/m", "property": "relaxed structure and formation energy", "method": {"name": "r²SCAN+U+rVV10 (U = 1.7 eV on Mn)", "program": "dft", "known_error": "On oxides and halides with a U in our tests, it missed measured formation enthalpies by 0.03 eV per atom and volumes by 2% on average. Its competing phases and elements may have used any of our builds. Put on one zero, their energies agreed within 0.13 meV per atom in nine of ten, but about one magnetic run in fifty ended in another state."}, "notes": ["A learned potential took the relaxation's first steps, and DFT finished it. No distortion of lower symmetry was looked for, except any that an order of spins or orbitals brings, so the crystal may be unstable against one.", "The values with spin–orbit coupling rest on a further run, with no atom moved and the spins started along c. All the others leave it out. In our tests on four compounds of Pb, formation energies lay 0.12 eV per atom below measured enthalpies on average without the coupling, and 0.03 below with it.", "The hull is built from a list of measured and predicted phases of these elements, in the same method. Most of those were relaxed by a learned potential and then loosely by DFT, which in a few left the potential's cell as it was.", "The energies of the metals with a U, and of O₂, F₂ and Cl₂, each have a shift that is fitted to measured formation enthalpies.", "A label such as Cl1 counts that element's sites, in the structure's order.", "Our list of phases has no other structure of this formula, so none was compared.", "Its gap is called direct or indirect in the zone of the magnetic cell, which is twice as large as the crystal's primitive cell and folds its bands.", "In our tests on five chlorides and bromides, the gap in r²SCAN with a U was up to 1.5 eV too narrow.", "With spin–orbit coupling a gap in r²SCAN+U+rVV10 is usually too narrow, so it needn't be nearer the real one than the gap without.", "r²SCAN+U+rVV10 can choose the wrong magnetic order, or give one to a crystal that really has none."], "structure": {"cell": {"a": 6.33, "b": 8.414, "c": 6.538, "beta": 90.2}, "sites": [["Sr", "1a", 0, 0, 0], ["Pb", "2l", 0.5, 0.264, 0.5], ["Mn", "1b", 0, 0.5, 0], ["Cl", "2m", 0.2524, 0, 0.639], ["Cl", "2n", 0.223, 0.5, 0.6757], ["Cl", "4o", 0.2338, 0.2764, 0.1404]], "relaxed_in": "r²SCAN+U+rVV10 (U = 1.7 eV on Mn)", "before_relaxation": {"source": "a calculated one from the Alexandria database", "space_group": "P2/m", "cell": {"a": 6.467, "b": 8.529, "c": 6.673, "beta": 90.52}, "sites": [["Sr", "1a", 0, 0, 0], ["Pb", "2l", 0.5, 0.2646, 0.5], ["Mn", "1b", 0, 0.5, 0], ["Cl", "2m", 0.2705, 0, 0.6586], ["Cl", "2n", 0.2433, 0.5, 0.6941], ["Cl", "4o", 0.2144, 0.2787, 0.1564]]}}, "values": {"formation_energy_eV_per_atom": -1.745, "energy_above_hull_meV_per_atom": 73, "band_gap_eV": 3.86, "gap_is_direct": false, "least_direct_gap_eV": 3.88, "density_g_per_cm3": 4.01, "volume_Å3_per_atom": 29.02, "magnetic_order": "antiferromagnetic", "kind_of_order_is_decided_in_this_method": true, "net_moment_μB_per_formula_unit": 0.0, "formation_energy_with_spin_orbit_eV_per_atom": -1.692, "band_gap_with_spin_orbit_eV": 3.18, "dimensions_of_bonding": 3, "is_polar": false, "nearest_neighbours_Å": {"Mn–Cl": 2.55, "Sr–Cl": 2.86, "Pb–Cl": 2.87}, "neighbours": {"Sr": "6 Cl (2 at 2.86 and 4 at 2.90 Å) [SrCl₆ octahedron, angles 74 to 106°]", "Pb": "6 Cl (2 at 2.87 and 4 at 2.89 Å) [PbCl₆ octahedron, angles 78 to 95°]", "Mn": "6 Cl (2 at 2.55 and 4 at 2.56 Å) [MnCl₆ octahedron, angles 85 to 95°]", "Cl1": "1 Sr at 2.86 Å and 2 Pb at 2.87 Å", "Cl2": "1 Mn at 2.55 Å and 2 Pb at 2.89 Å", "Cl3": "1 Mn at 2.56 Å, 1 Pb at 2.89 Å and 1 Sr at 2.90 Å"}, "shortest_distances_of_other_pairs_Å": {"Pb–Pb": 3.97}, "lowest_mixture_of_other_formulas": [{"formula": "PbCl2", "space_group": "Pnma", "share_of_atoms": 0.5, "formation_energy_eV_per_atom": -1.389, "structure_is_from": "the Materials Project"}, {"formula": "MnCl2", "space_group": "R-3m", "share_of_atoms": 0.25, "formation_energy_eV_per_atom": -1.635, "structure_is_from": "the Materials Project"}, {"formula": "SrCl2", "space_group": "Pnma", "share_of_atoms": 0.25, "formation_energy_eV_per_atom": -2.857, "structure_is_by_analogy": true}], "energy_above_that_mixture_meV_per_atom": 73}, "notes_on_the_results": {"notes": ["The lowest orders that were compared lie within 1 meV per magnetic atom of each other, so in this method the crystal would order only below about 10 K, if at all, unless other pairs of spins couple more strongly.", "Through its 6 Cl, Sr shares edges with 2 Mn, and corners with 8 Pb. Through its 6 Cl, Pb shares edges with 2 Pb, and corners with 4 Sr and 4 Mn. Through its 6 Cl, Mn shares edges with 2 Sr, and corners with 8 Pb.", "The formation energy is relative to fcc Sr (ferromagnetic in r²SCAN+rVV10, unlike the real metal; the moments lower that metal by about 8 meV per Sr atom), fcc Pb, Mn's fitted energy and Cl₂'s fitted energy.", "The SrCl₂ in the mixture lies 9 meV per atom below a measured form, which is in space group Fm-3m (COD 1541509).", "Occupations of the d shells' natural orbitals, out of 1 for each spin, with U = 1.7 eV on Mn: Mn, majority 1.00 × 3, 0.99 × 2 and minority 0.09 × 2, 0.02 × 3."]}, "run_times": {"relaxation_and_ground_state": ["The learned potential PET-OMat, first guess at the structure, which DFT may not use (12 atoms): 11 s on 4 vCPUs (AMD EPYC).", "r²SCAN+U+rVV10 single point, 4 runs (12 atoms, spin-polarised): from 12 s (24 k-points, light settings) to 35 s (36 k-points) on 4 vCPUs (Intel Xeon), summing to 85 s.", "r²SCAN+U+rVV10 single point, 9 runs (spin-polarised): from 4 s to 19 s (both of those: 24 atoms, 12 k-points, light settings) on 16 vCPUs, summing to 99 s.", "r²SCAN+U+rVV10 relaxation (12 atoms, 36 k-points, spin-polarised, 6 steps): 10 s on 16 vCPUs (AMD EPYC).", "r²SCAN+U+rVV10 single point with band energies, 5 runs (24 atoms, spin-polarised): from 8 s (12 k-points, bands at 9 k-points) to 48 s (54 k-points, bands at 26 k-points) on 16 vCPUs, summing to 2.5 min.", "r²SCAN+U+rVV10+SOC single point with band energies, 2 runs (24 atoms, 12 k-points): 39 s (bands at 9 k-points) and 41 s (with a search for the band edges over many further k-points) on 16 vCPUs (Intel Xeon).", "Together these used 97 vCPU-minutes."]}}